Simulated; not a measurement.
{"formula": "K2PbGeCl6", "space_group": "R3", "property": "refractive index and optical absorption", "method": {"name": "r²SCAN with spin–orbit coupling, by independent particles, with the shift that would give HSE06's gap without the coupling, and without excitons, local fields or phonons", "program": "dft", "known_error": "In our tests it missed 15 measured gaps of compounds of Tl, Pb or Bi by 0.4 eV on average, mostly too low, and eight refractive indices were 4% too high."}, "notes": ["Each transition is smeared by 0.1 eV, which limits how well an onset is placed.", "If this is a halide perovskite, its gap with the coupling is far too narrow: in our tests by 0.5 eV with germanium, and in static cubic cells by 1.1 to 2.1 with tin and 1.5 with lead.", "The remaining notes are on the crystal's structure and ground state.", "Without spin–orbit coupling, the gap in r²SCAN+rVV10 of a halide of Tl or Pb is typically about 10% too narrow.", "With spin–orbit coupling a gap in r²SCAN+rVV10 is usually too narrow, so it needn't be nearer the real one than the gap without."], "structure": {"cell": {"a": 7.708, "c": 17.615}, "sites": [["K", "3a", 0, 0, 0], ["K", "3a", 0, 0, 0.4968], ["Pb", "3a", 0, 0, 0.2294], ["Ge", "3a", 0, 0, 0.7217], ["Cl", "9b", 0.0752, 0.3627, 0.8034], ["Cl", "9b", 0.0924, 0.7049, 0.3079]], "relaxed_in": "r²SCAN+rVV10", "starting_structure": "a calculated one from the Alexandria database"}, "values": {"refractive_index_at_long_wavelengths": 1.91, "electronic_permittivity": 3.65, "refractive_index_at_589_nm": 2.0, "refractive_index_at_589_nm_by_polarisation": {"across c": 2.02, "along c": 1.96}, "birefringence_at_long_wavelengths": 0.044, "birefringence_at_589_nm": 0.054, "abbe_number": 13, "onset_of_direct_absorption_at_1_per_μm_eV": 3.06, "onset_above_band_gap_eV": 0.04, "onset_of_direct_absorption_at_10_per_μm_eV": 3.67, "direct_absorption_at_589_nm_per_μm": 0, "efficiency_of_an_ideal_solar_cell_0.5_μm_thick_by_direct_absorption_percent": 3.7}, "ground_state": {"method": "r²SCAN+rVV10", "program": "dft", "energy_above_hull_meV_per_atom": 61, "magnetic_order": "none"}, "notes_on_the_results": {"notes": ["Every transition is moved up by 0.45 eV, which without the coupling would make the least direct gap 3.71 eV, as in HSE06. The coupling narrows r²SCAN's least direct gap by 0.67 eV, to 2.59 eV, which the shift makes 3.04 eV. It narrows r²SCAN's band gap by 0.68 eV, and the same change turns the 3.71 eV in HSE06 into 3.02 eV.", "The polarisations' onsets lie close together: their spread, from where one reaches 1 per μm to where all do, is 0.06 eV.", "Up to 10 eV, the mean ε₂, smoothed by 0.1 eV, has peaks of 2.3 at 4.1 eV, 3.1 at 4.7 eV, 3.9 at 5.6 eV and 3.4 at 6.5 eV.", "Sunlight (AM1.5G) offers 1.7 mA/cm² above the band gap of 3.02 eV, of which a film 500 nm thick on a mirror, with no reflection at its front, absorbs 1.5. With only the radiative loss of a perfect absorber with that gap, a film's efficiency would be 3.7%.", "Without the coupling, by the same functional and shift, absorption would reach 1 per μm at 3.71 eV, which is at its band gap of 3.71 eV; the spread between polarisations would be 0.09 eV; the index at 589 nm would be 1.96; the Abbe number would be 15.9; a film's efficiency would be 0.5%."]}, "run_times": {"this_property": ["r²SCAN single point, 2 runs (10 atoms): 8 s (3×3×3 k-mesh) and 13 s (5×5×5 k-mesh) on 4 vCPUs (Intel Xeon).", "r²SCAN single point with band energies, 2 runs (10 atoms, 3×3×3 k-mesh): 7 s (bands at 3 k-points) and 19 s (bands at 46 k-points) on 4 vCPUs (Intel Xeon).", "HSE06 single point with band energies (10 atoms, 3×3×3 k-mesh, bands at 1 k-point): 22 s on 16 vCPUs (Intel Xeon).", "r²SCAN+SOC single point with band energies (10 atoms, 3×3×3 k-mesh, with a search for the band edges over many further k-points): 12 s on 16 vCPUs (Intel Xeon).", "r²SCAN+SOC single point with independent-particle optics (10 atoms, 4×4×4 k-mesh, 12×12×12 k-mesh for the optics, 196 bands): 2.7 min on 16 vCPUs (AMD EPYC).", "r²SCAN single point with independent-particle optics (10 atoms, 4×4×4 k-mesh, 12×12×12 k-mesh for the optics, 98 bands): 37 s on 16 vCPUs (AMD EPYC).", "r²SCAN single point with independent-particle optics (10 atoms, 4×4×4 k-mesh, 98 bands, k·p interpolation between the k-points): 37 s on 4 vCPUs (Intel Xeon).", "Together these used 68 vCPU-minutes."]}}